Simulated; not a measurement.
{"formula": "Au3Ga2Te4", "space_group": "C2/c", "property": "band gap", "method": {"name": "HSE06, without phonons or spin–orbit coupling, but for the values that name the coupling", "program": "dft", "known_error": "In our tests HSE06 closed several narrow gaps, of up to 0.3 eV, and an optical one of 0.75 eV. A zero can also be false where the real crystal has a lower symmetry."}, "notes": ["The calculation keeps the crystal's symmetry, so it could miss a gap that needs orbitals or charges to order, or atoms to pair."], "values": {"band_gap_eV": 0.0, "band_gap_with_spin_orbit_eV": 0.0}, "structure": {"cell": {"a": 10.911, "b": 13.386, "c": 7.186, "beta": 95.99}, "sites": [["Au", "4e", 0, 0.0716, 0.25], ["Au", "8f", 0.2152, 0.1815, 0.2638], ["Ga", "8f", 0.1607, 0.0519, 0.7052], ["Te", "8f", 0.084, 0.2232, 0.5448], ["Te", "8f", 0.1883, 0.435, 0.981]], "relaxed_in": "r²SCAN+rVV10", "starting_structure": "a calculated one from the Alexandria database"}, "ground_state": {"method": "r²SCAN+rVV10", "program": "dft", "energy_above_hull_meV_per_atom": 106, "band_gap_eV": 0.0, "band_gap_with_spin_orbit_eV": 0.0, "magnetic_order": "none"}, "notes_on_the_results": {"notes": ["The valence and conduction bands overlap, by at least 0.48 eV.", "When HSE06 is made self-consistent with spin–orbit coupling, any gap is still under 0.05 eV."]}, "run_times": {"this_property": ["HSE06 single point with band energies (18 atoms, 36 k-points, bands at 12 k-points): 2.0 min on 32 vCPUs (Intel Xeon).", "HSE06+SOC single point with band energies (18 atoms, 36 k-points, bands at 2 k-points): 36 min on 8 vCPUs (Intel Xeon).", "Together these used 5.8 vCPU-hours."]}}